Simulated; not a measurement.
{"formula": "AgCu2PSe4", "space_group": "I-42m", "property": "effective masses", "method": {"name": "r²SCAN without spin–orbit coupling or phonons, as the bare bands' conductivity masses, averaged over each edge's carriers at 300 K", "program": "The DFT code and BoltzTraP2 26.3.1"}, "notes": ["A carrier's mass is the harmonic mean over directions.", "The distance to the next band is the least at one k-point, among the states within 0.1 eV of the edge.", "The remaining notes are on the crystal's structure and ground state.", "r²SCAN puts Cu's and Ag's filled d levels too high, so such a compound's gap is typically 0.6 to 1.1 eV too narrow, and can close."], "caution": "Some of these results are doubtful; see the notes after them.", "structure": {"cell": {"a": 5.789, "c": 10.385}, "sites": [["Ag", "2a", 0, 0, 0], ["Cu", "4d", 0, 0.5, 0.25], ["P", "2b", 0, 0, 0.5], ["Se", "8i", 0.2215, 0.2215, 0.3693]], "relaxed_in": "r²SCAN", "starting_structure": "a calculated one from the Alexandria database"}, "values": {"electron_mass_mₑ": 0.11, "electron_masses_by_direction_mₑ": {"in the ab plane": 0.13, "along c": 0.096}, "electron_density_of_states_mass_mₑ": 0.1, "effective_density_of_conduction_states_at_300_K_per_cm3": 8.4e+17, "conduction_bottom_at": "Γ", "distance_to_the_next_conduction_band_eV": 0.98, "hole_mass_mₑ": 0.55, "hole_masses_by_direction_mₑ": {"in the ab plane": 0.62, "along c": 0.45}, "hole_density_of_states_mass_mₑ": 0.72, "effective_density_of_valence_states_at_300_K_per_cm3": 1.5e+19, "valence_top_at": "Γ", "distance_to_the_next_valence_band_eV": 0.05}, "ground_state": {"method": "r²SCAN", "program": "dft", "energy_above_hull_meV_per_atom": 0, "magnetic_order": "none"}, "notes_on_the_results": {"notes": ["The gap of these bands, 0.53 eV, is well under HSE06's with spin–orbit coupling, 1.22, so a light band's mass is probably too light."], "on_the_method": {"known_error": "These bands' gap is far from HSE06's, which our tests don't cover, and a light band's mass can then be off by a factor of two or more."}}, "run_times": {"this_property": ["r²SCAN single point with band energies (8 atoms, 147 k-points, bands at 38 k-points): 10 s on 4 vCPUs (AMD EPYC).", "r²SCAN single point with band energies, 5 runs (8 atoms, 147 k-points): from 12 s (bands at 253 k-points) to 35 s (bands at 260 k-points) on 16 vCPUs (AMD EPYC), summing to 1.7 min.", "BoltzTraP2, band interpolation and Boltzmann transport (8 atoms, 4 bands, 717 irreducible k-points): 24 s on 4 vCPUs (AMD EPYC).", "Together these used 30 vCPU-minutes."]}}